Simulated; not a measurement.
{"formula": "RbLiSrCl4", "space_group": "P2_1/m", "property": "orbital make-up of the electronic states", "method": {"name": "r²SCAN+rVV10, with Löwdin's projections of the states", "program": "our DFT code", "known_error": "In our tests on 61 crystals, our DFT code and VASP agreed within 0.05 eV on a centre and 1 point on a share nine times in ten, but another choice of orbitals often changes a share by 10 to 60% of itself, and typically moves a centre by 0.1 eV, or by 0.3 for an early metal's d and 0.7 for a metal's p."}, "notes": ["Our DFT code projects the states on free atoms' orbitals, made orthogonal by Löwdin's method, and our own script averages over energy, so counts and shares are approximate.", "A shell's centre is the mean energy of the middle 80% of its filled states, over all its element's atoms, and its marks are the means around their 10% and 90% points. Its count includes its share of the bonds, so a formally empty shell has one too.", "Energies are from the valence-band top, and states are counted down to −17 eV. A shell may have gaps between its marks, so its centre is a mean and needn't be a level. Weight in a distant band can pull a mark far out, and the centre too.", "The shares of the highest filled and the lowest empty state are means over any states that are degenerate with them. Those within 0.3 eV can differ, since a flatter band nearby can outweigh that state.", "The empty d shell of Sr is projected on for the shares, and not for the counts.", "The d shell of Sr is wide enough to take in part of the neighbours' states, so its weight in the filled states can be too high.", "These states are calculated without spin–orbit coupling, which would split Rb 4p.", "The remaining notes are on the crystal's structure and ground state.", "The gap of a halide in r²SCAN+rVV10 is typically 25 to 35% too narrow, by our tests."], "caution": "Some of these results are doubtful; see the notes after them.", "structure": {"cell": {"a": 6.722, "b": 6.769, "c": 8.836, "beta": 109.27}, "sites": [["Rb", "2e", 0.2391, 0.25, 0.4376], ["Li", "2e", 0.7203, 0.25, 0.8106], ["Sr", "2e", 0.271, 0.25, 0.9459], ["Cl", "2e", 0.9184, 0.25, 0.646], ["Cl", "2e", 0.9277, 0.25, 0.0756], ["Cl", "4f", 0.4855, -0.0046, 0.7784]], "relaxed_in": "r²SCAN+rVV10", "starting_structure": "a calculated one from the Alexandria database"}, "values": {"filled_shells": {"Rb 4p": {"electrons_per_atom": 6.0, "centre_eV": -8.58, "lower_mark_eV": -8.6, "upper_mark_eV": -8.5}, "Cl 3p": {"electrons_per_atom": 5.8, "centre_eV": -1.17, "lower_mark_eV": -2.0, "upper_mark_eV": -0.5}}, "shares_within_0.3_eV_of_the_valence_band_top_percent": {"Cl 3p": 98, "Sr 4d": 1, "the rest": 1}, "shares_within_0.3_eV_of_the_conduction_band_bottom_percent": {"Sr 4d": 16, "Cl 3p": 2, "the rest": 81}, "shares_of_the_highest_filled_state_percent": {"Cl 3p": 98, "Sr 4d": 1, "the rest": 1}, "shares_of_the_lowest_empty_state_percent": {"Sr 4d": 7, "Cl 3p": 1, "the rest": 92}}, "ground_state": {"method": "r²SCAN+rVV10", "program": "our DFT code", "energy_above_hull_meV_per_atom": 38, "magnetic_order": "none"}, "notes_on_the_results": {"notes": ["The highest energy at which Rb 4p holds most of the states is −8.53 eV, and the next band begins 5.90 eV above that.", "The rest of the states lies in shells that aren't named, such as most elements' outer s, or in no orbital, as between the atoms. At the conduction-band bottom it is so large that the named shells are a poor description. Most metals' empty p shells aren't projected on, so their neighbours' counts and shares take in part of that weight."]}, "run_times": {"this_property": ["Our DFT code, r²SCAN+rVV10 single point with density of states, 2 runs (14 atoms, 48 k-points, 504-point k-mesh for the density of states): 34 to 42 s each on 16 vCPUs (Intel Xeon).", "Of these, the runs added for the analysis of the shells (methods run: r²SCAN+rVV10) used 9.1 vCPU-minutes.", "Of these, the runs added for the analysis of the band edges (methods run: r²SCAN+rVV10) used 11 vCPU-minutes.", "A calculation may also rest on runs that weren't added for it."]}}